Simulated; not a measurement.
{"defect": "Sc in place of Al", "place": "0.1 Å into the amorphous InGa₃Zn₂O₈ from interface 1, amorphous InGa₃Zn₂O₈ under amorphous Al₂O₃", "stack": "amorphous Al₂O₃ on amorphous InGa₃Zn₂O₈", "series": ["an impurity on one Al site of amorphous Al₂O₃ (at atom Al149) in a stack of amorphous Al₂O₃ on amorphous InGa₃Zn₂O₈, by its element"], "model": "The clean cell has 270 atoms and is 11.0 × 11.0 Å in the plane. It repeats 14 Å of amorphous InGa₃Zn₂O₈ and 11 Å of amorphous Al₂O₃, with no vacuum. The periodic stack has 14 Å of amorphous InGa₃Zn₂O₈ and 11 Å of amorphous Al₂O₃, with two abrupt interfaces and no hydrogen. Both glasses were melted and quenched together, with walls to keep their cations from mixing, on the learned potential NEP89, and then annealed on the learned potential PET-MAD, while a restraint kept the layers from polarising along the normal. This one was chosen from 8 that r²SCAN relaxed, by their energies, gaps, built-in fields and odd coordinations. It was quenched as InGaZnO₄, and Ga then replaced half of the In, evenly in depth and on the sites with fewer neighbours. r²SCAN aged it by keeping whichever of 1022 local disturbances lowered it, and relaxed its atoms and its period at a fixed area. The glass rearranged on that replacement, with atoms moving by up to 2.2 Å, so a site may have other neighbours than in the InGaZnO₄ stack. It is one model of many possible local structures.", "method": "Plane-wave PAW DFT in our DFT code, with waves that fade out about a cutoff of 510 eV and end at 561, the one k-point (¼, ¼, ¼) and 0.01 eV of Gaussian smearing. The meta-GGA r²SCAN and the screened hybrid HSE06 each relaxed all the atoms, at a fixed lattice. The learned potential PET-MAD, which knows no charge, relaxed 40 starts near this site and proposed 6 forms. Rough neutral single points, and then the relaxed states' orbitals, suggested which charges could be stable with the Fermi level between about 0.0 and 4.5 eV on HSE06's scale below. No charge past ±4 was tried, nor past ±2 in a cell that differs from the clean one only by an O atom or an added H. r²SCAN relaxed the likeliest forms, and some that were built by rule, with the charge 0 or −1. In each charge that it held, it also relaxed any new form among the lowest two that another learned potential found from those forms and 32 or more distortions. That search had two rounds, whose starts and forms are counted together, repeats included. The second had more and other distortions, and handed up to twice as many forms to r²SCAN. HSE06 relaxed the lowest of them and further starts, with the charge 0 or −1. Each charge's lowest state was then solved again, in every functional, with a free spin and a search for lower electronic states. A charge counts only if it stays at the defect. Its periodic images are removed by this study's own solution of Komsa and Pasquarello's model, with a Gaussian charge and a fitted dipole between layers of calculated permittivity, lined up at the far atoms. As a check, HSE06 relaxed each state again in a cell of twice the area, without that search. A layer's band edges are calculated apart, in the same functional on a k-mesh, and lined up by the potential at its inner atoms. They are the bulk material's, and lack a thin layer's confinement, though a monolayer's are those of the lone sheet. A crystal's have r²SCAN's shift from spin–orbit coupling, which nothing else has, and a glass's lie in the tails of its bands. No energy has vibrations or temperature.", "known_errors": "Against 10 measured levels of dangling bonds at Si and SiC under SiO₂, HSE06 was 0.58 eV off on average (28% of the gap). That failed our check, as it did no better between like cases than predicting no change. On Si its +1/0 levels were on average 0.31 eV too low (28%), and its 0/−1 levels 0.13 eV too high (12%). On SiC those of a C adatom over a second-layer C, which may not be the measured centre, were 2.01 eV too high (62%). Against 46 measured levels of main-group defects in bulk crystals, placed in the middle of such stacks' channels, HSE06 gave a value for 43, and was 0.13 eV off on average (7% of the gap). That missed our marks, but beat predicting no change between like cases. Against 24 measured levels of transition metals placed likewise, HSE06 was 0.18 eV off on average (13% of the gap). That passed our check. Against 9 measured levels in insulators, which are less surely assigned, HSE06 gave a value for 7, and was 0.54 eV off on average (8% of the insulator's calculated gap), mostly too low. That missed our marks, but beat predicting no change between like cases. Against 36 measured valence offsets at insulators, HSE06 was 0.73 eV off on average (36% of their size), mostly too low. That missed our marks, but beat predicting no change between like cases. HSE06's isotropic hyperfine couplings were a median of 22% from 9 measured ones. That missed our marks, but beat predicting no change between like cases. A 4×4 k-mesh moved r²SCAN's formation energies of seven defects by up to 0.03 eV (about 1%) in a stack on Si that is 12 Å wide, and a Si vacancy's by 0.18 eV (about 5%) in one of 11 Å. The search for forms had one round unless the method says two, and it can miss a lower one, above all in a glass. After one round, a harder search put some charge over 0.1 eV lower in r²SCAN in 18 of 70 random defects, by 0.55 eV on average (19% of those formation energies) and up to 1.3. After two, a third round did so in 8 of 50 others, by 0.47 eV on average (23% of those formation energies) and up to 1.0. A state with fewer than two unpaired electrons had our DFT code's light search for lower electronic states, and its standard one lowered none of 180 such states. In 139 defects, VASP's r²SCAN levels on the same structures differed by 0.02 eV on average (0.8% of the first layer's HSE06 gap).", "notes": ["None of the other charges that were tried gave HSE06 a deep level in that range. This cell can't show a shallow level.", "In HSE06 the valence band of amorphous Al₂O₃ reaches into the gap of amorphous InGa₃Zn₂O₈, to 0.26 eV, so a level or a Fermi level under that lies in that band."], "conventions": "Edges, levels and orbitals count from each functional's own valence edge of amorphous InGa₃Zn₂O₈, where that layer comes nearest to the defect. A formation energy has the Fermi level there, and exchanges atoms with hcp Sc and fcc Al. A solid element has its r²SCAN structure, a dense k-mesh, and no spin unless it's Cr, Mn, Fe, Co or Ni. A hybrid's energy for a metal is a doubtful zero, as the program often warned there of an unstable state, and its search lowered Co and Ni by 0.1 to 0.3 eV an atom. Atoms keep their numbers in the clean stack. The near atoms' places count from the defect's centre, with z across the layers. Each is at its periodic image nearest that, so a bond may cross the cell's edge. An IAO charge is an atom's charge in our DFT code's intrinsic atomic orbitals.", "the_site_in_the_clean_stack_in_HSE06": {"atoms": [{"atom": "Al149", "bonds_angstrom": ["O 1.750", "O 1.772", "O 1.779", "O 1.845", "O 2.184"], "iao_charge": 1.29}]}, "band_edges_eV": {"HSE06": {"amorphous InGa₃Zn₂O₈": {"valence": 0.0, "conduction": 2.86}, "amorphous Al₂O₃": {"valence": 0.26, "conduction": 5.7}}, "HISS": {"amorphous InGa₃Zn₂O₈": {"valence": 0.0, "conduction": 3.81}, "amorphous Al₂O₃": {"valence": 0.2, "conduction": 6.71}}, "TASK": {"amorphous InGa₃Zn₂O₈": {"valence": 0.0, "conduction": 2.71}, "amorphous Al₂O₃": {"valence": 0.15, "conduction": 6.27}}, "r²SCAN": {"amorphous InGa₃Zn₂O₈": {"valence": 0.0, "conduction": 1.71}, "amorphous Al₂O₃": {"valence": 0.19, "conduction": 4.57}}}, "lowest held charges as the Fermi level rises through the gap of amorphous InGa₃Zn₂O₈": {"HSE06": ["0"], "HISS": ["0"], "TASK": ["0"], "r²SCAN": ["0"]}, "charge_states": [{"charge": "0", "formation_energy_eV": {"HSE06": -0.53, "HISS": -0.58, "r²SCAN": -0.47}, "in_HSE06": {"net_spin_moment_mu_B": 0, "atoms": [{"atom": "Sc271", "bonds_angstrom": {"O105": 1.945, "O134": 1.98, "O204": 1.98, "O130": 2.04, "O82": 2.189}, "iao_charge": 1.38}], "new_bonds_angstrom": {"O82–Sc271": 2.19, "O105–Sc271": 1.94, "O130–Sc271": 2.04, "O134–Sc271": 1.98, "O204–Sc271": 1.98}, "largest_move_of_a_host_atom_angstrom": {"within 5 Å": 0.25, "beyond": 0.07}, "included_correction_for_periodic_images_eV": 0.0, "near_atoms_angstrom": {"Sc271": [0.0, 0.0, 0.0], "O105": [0.56, 1.72, -0.7], "O134": [-1.78, 0.02, 0.87], "O204": [1.47, -1.31, 0.14], "O130": [-0.07, -0.56, -1.96], "O82": [0.82, 0.26, 2.01], "Al172": [1.48, -1.51, 1.94], "O229": [-0.57, -2.07, 1.91], "Ga8": [1.01, -2.55, -1.08], "Al171": [-1.39, -0.53, 2.57], "In40": [0.63, 1.36, -2.76], "Al169": [0.62, 3.07, 0.37], "O117": [-0.79, -2.93, -1.02], "In31": [-1.96, -1.44, -2.21], "O112": [-2.89, 0.42, -1.69], "Al179": [-3.37, 0.07, -0.02], "Al153": [2.47, 1.12, 2.01]}}, "change of HSE06's formation energy in a cell of twice the area, eV": -0.01}], "to_add_to_HSE06's_formation_energies_eV": {"with Al from amorphous Al₂O₃ that is in equilibrium with the element O": -7.49}, "charges_tried_and_not_held": {"HSE06": {"−1": "an electron lay in the stack's own empty states, wholly or in part"}, "r²SCAN": {"−1": "an electron lay in the stack's own empty states, wholly or in part"}}, "agreement_of_the_functionals": {"formation_energies_of_one_sign": "1 of 1"}, "run_times": ["r²SCAN relaxation in our DFT code, 5 runs (270 atoms): 85 to 701 s each on 16 vCPUs (AMD EPYC, Intel Xeon).", "search of the defect's forms with the learned potential PET-MAD, 2 runs (270 atoms): 209 to 289 s each on 16 vCPUs (AMD EPYC).", "r²SCAN single point with a search for lower states in our DFT code, 2 runs (270 atoms): 137 to 381 s each on 16 vCPUs (AMD EPYC, Intel Xeon 6975P-C).", "r²SCAN rough single points on the proposed forms in our DFT code (270 atoms): 98 s on 16 vCPUs (Intel Xeon).", "relaxations with a learned potential, and not DFT, 2 runs (270 atoms): 9 to 11 s each on one shared H100.", "HSE06 relaxation in our DFT code, 2 runs (270 to 540 atoms): 25 to 29 s each on one H200.", "HSE06 single point with a search for lower states in our DFT code, 2 runs (270 atoms): 588 to 664 s each on 32 vCPUs (AMD EPYC).", "HSE06 relaxation in our DFT code (270 atoms): 719 s on 16 vCPUs (Intel Xeon 6975P-C).", "HSE06 relaxation in our DFT code (270 atoms): 561 s on 32 vCPUs (AMD EPYC).", "HISS single point with a search for lower states in our DFT code (270 atoms): 55 s on one H100.", "HISS single point with a search for lower states in our DFT code (270 atoms): 559 s on 32 vCPUs (AMD EPYC).", "TASK single point with a search for lower states in our DFT code (270 atoms): 17 s on one H100.", "TASK single point with a search for lower states in our DFT code (270 atoms): 145 s on 16 vCPUs (AMD EPYC).", "HSE06 relaxation in our DFT code (540 atoms): 52 s on one H100."]}